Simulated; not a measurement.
{"formula": "Cs2KAsO4", "space_group": "P2_1/m", "property": "spin–orbit splittings at the band edges", "method": {"name": "r²SCAN with spin–orbit coupling", "program": "dft", "known_error": "In our tests on 11 semiconductors with no atom heavier than tellurium, r²SCAN's split-off energies were typically 5% under the measured ones (in Carrier and Wei, arXiv:cond-mat/0403409), while its gaps are usually too narrow, and its spin splittings have had only one test against measurement (Sakano et al., arXiv:1205.3005)."}, "notes": ["The bands, and so the gap, were made self-consistent with spin–orbit coupling, with no atom moved.", "The crystal has an inversion, which with time reversal keeps every level twofold, so no band's spins are split.", "Coordinates of k are in the reciprocal axes of the conventional cell.", "The remaining notes are on the crystal's structure and ground state.", "The gap in r²SCAN is typically 20 to 30% too narrow, by our tests."], "values": {"r²SCAN_gap_without_the_coupling_eV": 4.44, "r²SCAN_gap_with_the_coupling_eV": 4.44, "valence_top_at": "near k = (0, 0.33, 0)", "conduction_bottom_at": "Γ", "valence_spin_splitting_meV": 0, "valence_spin_splitting_coefficient_α_eV_Å": 0, "conduction_spin_splitting_meV": 0, "conduction_spin_splitting_coefficient_α_eV_Å": 0}, "structure": {"cell": {"a": 6.567, "b": 6.413, "c": 8.231, "beta": 91.57}, "sites": [["Cs", "2e", 0.1079, 0.25, 0.1794], ["Cs", "2e", 0.6857, 0.25, 0.494], ["K", "2e", 0.6212, 0.25, 0.9673], ["As", "2e", 0.1909, 0.25, 0.737], ["O", "2e", 0.1971, 0.25, 0.5315], ["O", "2e", 0.9474, 0.25, 0.802], ["O", "4f", 0.3127, 0.0351, 0.8137]], "relaxed_in": "r²SCAN", "starting_structure": "a guess, made by putting other elements into another crystal's structure, and relaxing or resizing it with learned potentials"}, "ground_state": {"method": "r²SCAN", "program": "dft", "energy_above_hull_meV_per_atom": 0, "magnetic_order": "none"}, "notes_on_the_results": {"notes": ["Without the coupling, neither edge is a threefold level that lies clear of the other bands, so no split-off energy is given."]}, "run_times": {"this_property": ["r²SCAN+SOC single point with band energies (16 atoms, 36 k-points, with a search for the band edges over many further k-points): 16 s on 16 vCPUs (AMD EPYC)."]}}